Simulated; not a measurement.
{"formula": "Hf3CrAl3Ge2", "space_group": "P-62m", "property": "magnetocrystalline anisotropy and orbital moments", "method": {"name": "r²SCAN with spin–orbit coupling, in the projected form, by second variation, summed by tetrahedra", "program": "dft", "known_error": "On 20 ferromagnetic metals in our tests, given their measured structures and orders, it had the measured easy direction for 16 and the anisotropy constant within a factor of two for 10, but another order can reverse its sign. r²SCAN has no unique form for spins that can tilt. On 60 random magnets with small cells, in the DFT code but with smearing, older PAW data and coarser k-meshes, the spin–orbit part in its multicollinear form, which we trust less, differed from the projected form's by a median of 21%, and had the other sign for 6. In the projected form, second variation came within 10% of self-consistent runs for 56 of the 58 of those that had both."}, "notes": ["With so heavy an element, second variation can be a third off a self-consistent result.", "The anisotropy is for 0 K, and includes the dipolar energy. We haven't tested the orbital moments against measurements.", "The remaining notes are on the crystal's structure and ground state.", "r²SCAN puts the magnetic metals Cr, Fe and Co too low in energy beside many of their compounds, so one that has been made can seem unstable, most of all where that element is among its competing phases.", "r²SCAN can give a metal moments that are too large, or that the real one lacks, and can choose the wrong order."], "structure": {"cell": {"a": 6.605, "c": 4.033}, "sites": [["Hf", "3f", 0.42, 0, 0], ["Cr", "1a", 0, 0, 0], ["Al", "3g", 0.7648, 0, 0.5], ["Ge", "2d", "1/3", "2/3", 0.5]], "relaxed_in": "r²SCAN", "starting_structure": "a calculated one from the Alexandria database"}, "values": {"anisotropy_constant_MJ_per_m3": 0.057, "anisotropy_energy_meV_per_magnetic_atom": 0.054, "easy_axis": "c", "direction_is_clear_of_the_k_point_error": false, "orbital_moments_μB": {"spins along c": {"Hf": 0.001, "Cr": -0.039}, "spins along a": {"Hf": -0.009, "Cr": -0.015}}}, "ground_state": {"method": "r²SCAN", "program": "dft", "energy_above_hull_meV_per_atom": 103, "magnetic_order": "antiferromagnetic"}, "notes_on_the_results": {"notes": ["In the calculated order, spins are opposed in all of the Cr–Cr pairs at 4.03 Å. The real crystal's pattern can be another.", "Spin–orbit coupling is added to the collinear state by second variation. In r²SCAN the spin moments within atomic spheres are Hf ±0.11, Cr ±2.07 μB.", "The easy axis comes out as c. Spins at right angles to it, along a, cost 0.054 meV per magnetic atom more, so K = 0.057 MJ/m³, to within about 0.227 from the k-points and how they are summed. K is too near its error, so which direction is easier isn't settled.", "In meV per magnetic atom, the energy along a less that along c is made of +0.49 from spin–orbit coupling in second variation with smearing, −0.43 from removing the smearing and +0.00 from the dipolar fields between the atoms (without a sample's shape). Half the change in each element's spin–orbit energy is Hf +0.42, Cr +0.04, Al +0.03, Ge +0.07. That splits what two elements cause together equally between them, and would add up to the first part if second order were exact. The shares leave out what removing the smearing adds, so they are at best a rough guide to which element causes the anisotropy.", "Orbital moments are means over a site's atoms, projected on orthogonalised (Löwdin) atomic orbitals, in second variation, and positive where parallel to the atom's spin.", "The dipolar part is summed over the spin density of the run without spin–orbit coupling. It leaves out each atom's field on itself, taking an atom to be all the points that lie nearest to it. With touching spheres as the atoms, it would be −0.005 meV per magnetic atom, in place of −0.003.", "In its projected form, r²SCAN sees the spin density only along the direction that is being tested, so a tilt of the spins away from that direction has no exchange field.", "The finest k-mesh has 4,860 points. The directions' energies are summed on it by tetrahedra, which have no smearing but converge more slowly with the k-mesh. The density, the spin and orbital moments and the elements' shares have a Gaussian smearing of 0.1 eV. The PAW data and the cutoff, of 528 eV, are the defaults of the DFT code."]}, "run_times": {"this_property": ["r²SCAN single point (18 atoms, 180 k-points, spin-polarised): 29 s on 8 vCPUs (Intel Xeon).", "NumPy and SciPy, dipolar sum over the spin density: 8 s on 8 vCPUs (Intel Xeon).", "r²SCAN single point with force-theorem magnetic anisotropy, continued from the converged state, 2 runs (18 atoms, 180 k-points, spin-polarised): 6.1 min (1,440-point k-mesh for the non-self-consistent bands) and 11 min (4,860-point k-mesh for the non-self-consistent bands) on 8 vCPUs (Intel Xeon).", "Together these used 2.4 vCPU-hours."]}}